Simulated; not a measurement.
{"series": "Ions by the loss of CN from the nitriles XCN, in the gas", "what_changes": "the group X", "about": "These values are gathered from the members' own records, and the series may have further members that aren't given here. A pair of members is compared in the methods that have both. The methods disagree on it if two put it in opposite orders, each by more than any stated margin, and it's otherwise too close to tell if one is within that margin. Signs are counted likewise. A percentage is null where the mean size is within the margin. Agreement between methods doesn't show that they're right.", "quantities": [{"quantity": "the threshold at 0 K of dissociative ionisation, in eV", "methods_and_checks": ["A threshold is the least energy that an electron has to bring for the parts at rest, with no barrier or resonance calculated, and a negative one means that the step gives out energy. Single points in PySCF, in a triple-zeta basis with diffuse functions (quadruple zeta for CCSD(T)), on ωB97X-D3(BJ) structures, with a shared spin–orbit shift and, unless the value is vertical, zero-point energy. A member may never have been made. Each ion has the lowest form that any start reached. Other isomers weren't searched for, and may lie lower. The check that follows covers only the members that are marked as within it. On 16 measured thresholds of dissociative ionisation (of halomethanes, three hydrides and three carbonyls), ωB97M-V is off by a mean of 0.25 eV (2.1%), which passes the limit of 3% that was set beforehand, as do its trends."], "members": [{"member": "e⁻ + C2N2 → CN⁺ + CN + 2 e⁻", "note": "It's within the check. ωB97M-V is 0.37 eV from CCSD(T) for this value, so the main value is unsure.", "ωB97M-V": 20.21, "PBE0-D3(BJ)": 20.15, "r²SCAN-D4": 19.86, "B2GP-PLYP-D3(BJ)": 20.27, "CCSD(T)": 19.83}, {"member": "e⁻ + CH2FCN → CH2F⁺ + CN + 2 e⁻", "note": "It's within the check.", "ωB97M-V": 14.16, "PBE0-D3(BJ)": 14.21, "r²SCAN-D4": 14.02, "B2GP-PLYP-D3(BJ)": 14.09, "CCSD(T)": 13.91}, {"member": "e⁻ + CHF2CN → CHF2⁺ + CN + 2 e⁻", "note": "It's within the check.", "ωB97M-V": 13.66, "PBE0-D3(BJ)": 13.64, "r²SCAN-D4": 13.42, "B2GP-PLYP-D3(BJ)": 13.61, "CCSD(T)": 13.46}, {"member": "e⁻ + CF3CN → CF3⁺ + CN + 2 e⁻", "note": "It's within the check.", "ωB97M-V": 14.02, "PBE0-D3(BJ)": 13.94, "r²SCAN-D4": 13.74, "B2GP-PLYP-D3(BJ)": 13.99, "CCSD(T)": 13.85}, {"member": "e⁻ + C2F5CN → C2F5⁺ + CN + 2 e⁻", "note": "It's within the check.", "ωB97M-V": 14.12, "PBE0-D3(BJ)": 14.04, "r²SCAN-D4": 13.82, "B2GP-PLYP-D3(BJ)": 14.12, "CCSD(T)": 13.99}, {"member": "e⁻ + i-C3F7CN → i-C3F7⁺ + CN + 2 e⁻", "note": "It's within the check.", "ωB97M-V": 14.83, "PBE0-D3(BJ)": 14.72, "r²SCAN-D4": 14.48, "B2GP-PLYP-D3(BJ)": 14.84}, {"member": "e⁻ + CH2=CHCN → C2H3⁺ + CN + 2 e⁻", "note": "It's within the check.", "ωB97M-V": 14.36, "PBE0-D3(BJ)": 14.5, "r²SCAN-D4": 14.25, "B2GP-PLYP-D3(BJ)": 14.4, "CCSD(T)": 14.23}, {"member": "e⁻ + HC3N → C2H⁺ + CN + 2 e⁻", "note": "It's within the check.", "ωB97M-V": 18.32, "PBE0-D3(BJ)": 18.24, "r²SCAN-D4": 17.91, "B2GP-PLYP-D3(BJ)": 18.35, "CCSD(T)": 18.08}, {"member": "e⁻ + PhCN → Ph⁺ + CN + 2 e⁻", "note": "It's within the check.", "ωB97M-V": 14.1, "PBE0-D3(BJ)": 14.14, "r²SCAN-D4": 13.83, "B2GP-PLYP-D3(BJ)": 14.13, "CCSD(T)": 13.97}], "agreement": {"margin": 0.05, "all methods": {"on_each_member's_sign": {"agree": 9, "disagree": 0}, "on_each_pair's_order": {"agree": 33, "disagree": 2, "too_close_to_tell": 1}}, "PBE0-D3(BJ) against ωB97M-V": {"on_each_member's_sign": {"agree": 9, "disagree": 0}, "on_each_pair's_order": {"agree": 34, "disagree": 0, "too_close_to_tell": 2}, "mean_difference": -0.0222, "mean_absolute_difference_as_percent_of_the_mean_size": 0.5, "mean_absolute_difference_in_changes_between_members_as_percent_of_their_mean_size": 4.1}, "r²SCAN-D4 against ωB97M-V": {"on_each_member's_sign": {"agree": 9, "disagree": 0}, "on_each_pair's_order": {"agree": 34, "disagree": 0, "too_close_to_tell": 2}, "mean_difference": -0.272, "mean_absolute_difference_as_percent_of_the_mean_size": 1.8, "mean_absolute_difference_in_changes_between_members_as_percent_of_their_mean_size": 5.1}, "B2GP-PLYP-D3(BJ) against ωB97M-V": {"on_each_member's_sign": {"agree": 9, "disagree": 0}, "on_each_pair's_order": {"agree": 33, "disagree": 0, "too_close_to_tell": 3}, "mean_difference": 0.00222, "mean_absolute_difference_as_percent_of_the_mean_size": 0.2, "mean_absolute_difference_in_changes_between_members_as_percent_of_their_mean_size": 2.3}, "CCSD(T) against ωB97M-V": {"on_each_member's_sign": {"agree": 8, "disagree": 0}, "on_each_pair's_order": {"agree": 25, "disagree": 1, "too_close_to_tell": 2}, "mean_difference": -0.204, "mean_absolute_difference_as_percent_of_the_mean_size": 1.3, "mean_absolute_difference_in_changes_between_members_as_percent_of_their_mean_size": 4.0}}}, {"quantity": "the threshold at 0 K of dissociative attachment, with the electron on what remains, in eV", "methods_and_checks": ["A threshold is the least energy that an electron has to bring for the parts at rest, with no barrier or resonance calculated, and a negative one means that the step gives out energy. Single points in PySCF, in a triple-zeta basis with diffuse functions (quadruple zeta for CCSD(T)), on ωB97X-D3(BJ) structures, with a shared spin–orbit shift and, unless the value is vertical, zero-point energy. A member may never have been made. Each ion has the lowest form that any start reached. Other isomers weren't searched for, and may lie lower. Thresholds of attachment aren't checked against measurements."], "members": [{"member": "e⁻ + C2N2 → CN⁻ + CN", "ωB97M-V": 2.18, "PBE0-D3(BJ)": 2.35, "r²SCAN-D4": 2.17, "B2GP-PLYP-D3(BJ)": 2.27, "CCSD(T)": 1.98}, {"member": "e⁻ + CH2FCN → CH2F⁻ + CN", "ωB97M-V": 4.99, "PBE0-D3(BJ)": 5.04, "r²SCAN-D4": 4.77, "B2GP-PLYP-D3(BJ)": 4.98, "CCSD(T)": 4.73}, {"member": "e⁻ + CHF2CN → CHF2⁻ + CN", "ωB97M-V": 4.31, "PBE0-D3(BJ)": 4.38, "r²SCAN-D4": 4.13, "B2GP-PLYP-D3(BJ)": 4.31, "CCSD(T)": 4.08}, {"member": "e⁻ + CF3CN → CF3⁻ + CN", "ωB97M-V": 3.27, "PBE0-D3(BJ)": 3.36, "r²SCAN-D4": 3.12, "B2GP-PLYP-D3(BJ)": 3.26, "CCSD(T)": 3.05}, {"member": "e⁻ + C2F5CN → C2F5⁻ + CN", "ωB97M-V": 3.04, "PBE0-D3(BJ)": 3.12, "r²SCAN-D4": 2.89, "B2GP-PLYP-D3(BJ)": 3.03, "CCSD(T)": 2.82}, {"member": "e⁻ + i-C3F7CN → i-C3F7⁻ + CN", "ωB97M-V": 2.33, "PBE0-D3(BJ)": 2.34, "r²SCAN-D4": 2.11, "B2GP-PLYP-D3(BJ)": 2.3}, {"member": "e⁻ + CH2=CHCN → C2H3⁻ + CN", "ωB97M-V": 5.21, "PBE0-D3(BJ)": 5.27, "r²SCAN-D4": 5.04, "B2GP-PLYP-D3(BJ)": 5.23, "CCSD(T)": 4.94}, {"member": "e⁻ + HC3N → C2H⁻ + CN", "ωB97M-V": 3.75, "PBE0-D3(BJ)": 3.9, "r²SCAN-D4": 3.7, "B2GP-PLYP-D3(BJ)": 3.83, "CCSD(T)": 3.5}, {"member": "e⁻ + PhCN → Ph⁻ + CN", "ωB97M-V": 4.9, "PBE0-D3(BJ)": 4.97, "r²SCAN-D4": 4.74, "B2GP-PLYP-D3(BJ)": 4.91, "CCSD(T)": 4.62}], "agreement": {"margin": 0.05, "all methods": {"on_each_member's_sign": {"agree": 9, "disagree": 0}, "on_each_pair's_order": {"agree": 34, "disagree": 1, "too_close_to_tell": 1}}, "PBE0-D3(BJ) against ωB97M-V": {"on_each_member's_sign": {"agree": 9, "disagree": 0}, "on_each_pair's_order": {"agree": 35, "disagree": 0, "too_close_to_tell": 1}, "mean_difference": 0.0833, "mean_absolute_difference_as_percent_of_the_mean_size": 2.2, "mean_absolute_difference_in_changes_between_members_as_percent_of_their_mean_size": 4.1}, "r²SCAN-D4 against ωB97M-V": {"on_each_member's_sign": {"agree": 9, "disagree": 0}, "on_each_pair's_order": {"agree": 34, "disagree": 1, "too_close_to_tell": 1}, "mean_difference": -0.146, "mean_absolute_difference_as_percent_of_the_mean_size": 3.9, "mean_absolute_difference_in_changes_between_members_as_percent_of_their_mean_size": 5.8}, "B2GP-PLYP-D3(BJ) against ωB97M-V": {"on_each_member's_sign": {"agree": 9, "disagree": 0}, "on_each_pair's_order": {"agree": 35, "disagree": 0, "too_close_to_tell": 1}, "mean_difference": 0.0156, "mean_absolute_difference_as_percent_of_the_mean_size": 0.8, "mean_absolute_difference_in_changes_between_members_as_percent_of_their_mean_size": 3.3}, "CCSD(T) against ωB97M-V": {"on_each_member's_sign": {"agree": 8, "disagree": 0}, "on_each_pair's_order": {"agree": 28, "disagree": 0}, "mean_difference": -0.241, "mean_absolute_difference_as_percent_of_the_mean_size": 6.1, "mean_absolute_difference_in_changes_between_members_as_percent_of_their_mean_size": 2.6}}}, {"quantity": "the threshold at 0 K of dissociative attachment, with the electron on what is lost, in eV", "methods_and_checks": ["A threshold is the least energy that an electron has to bring for the parts at rest, with no barrier or resonance calculated, and a negative one means that the step gives out energy. Single points in PySCF, in a triple-zeta basis with diffuse functions (quadruple zeta for CCSD(T)), on ωB97X-D3(BJ) structures, with a shared spin–orbit shift and, unless the value is vertical, zero-point energy. A member may never have been made. Each ion has the lowest form that any start reached. Other isomers weren't searched for, and may lie lower. Thresholds of attachment aren't checked against measurements."], "members": [{"member": "e⁻ + CH2FCN → CH2F + CN⁻", "ωB97M-V": 1.03, "PBE0-D3(BJ)": 1.16, "r²SCAN-D4": 0.98, "B2GP-PLYP-D3(BJ)": 1.07, "CCSD(T)": 1.06}, {"member": "e⁻ + CHF2CN → CHF2 + CN⁻", "ωB97M-V": 0.88, "PBE0-D3(BJ)": 0.97, "r²SCAN-D4": 0.82, "B2GP-PLYP-D3(BJ)": 0.91, "CCSD(T)": 0.93}, {"member": "e⁻ + CF3CN → CF3 + CN⁻", "ωB97M-V": 0.93, "PBE0-D3(BJ)": 0.97, "r²SCAN-D4": 0.84, "B2GP-PLYP-D3(BJ)": 0.92, "CCSD(T)": 0.96}, {"member": "e⁻ + C2F5CN → C2F5 + CN⁻", "ωB97M-V": 0.8, "PBE0-D3(BJ)": 0.85, "r²SCAN-D4": 0.74, "B2GP-PLYP-D3(BJ)": 0.83, "CCSD(T)": 0.87}, {"member": "e⁻ + i-C3F7CN → i-C3F7 + CN⁻", "ωB97M-V": 0.73, "PBE0-D3(BJ)": 0.79, "r²SCAN-D4": 0.67, "B2GP-PLYP-D3(BJ)": 0.79}, {"member": "e⁻ + CH2=CHCN → C2H3 + CN⁻", "ωB97M-V": 1.72, "PBE0-D3(BJ)": 1.9, "r²SCAN-D4": 1.72, "B2GP-PLYP-D3(BJ)": 1.83, "CCSD(T)": 1.75}, {"member": "e⁻ + HC3N → C2H + CN⁻", "ωB97M-V": 2.71, "PBE0-D3(BJ)": 2.93, "r²SCAN-D4": 2.79, "B2GP-PLYP-D3(BJ)": 2.86, "CCSD(T)": 2.63}, {"member": "e⁻ + PhCN → Ph + CN⁻", "ωB97M-V": 1.84, "PBE0-D3(BJ)": 2.0, "r²SCAN-D4": 1.81, "B2GP-PLYP-D3(BJ)": 1.97, "CCSD(T)": 1.88}], "agreement": {"margin": 0.05, "all methods": {"on_each_member's_sign": {"agree": 8, "disagree": 0}, "on_each_pair's_order": {"agree": 26, "disagree": 0, "too_close_to_tell": 2}}, "PBE0-D3(BJ) against ωB97M-V": {"on_each_member's_sign": {"agree": 8, "disagree": 0}, "on_each_pair's_order": {"agree": 27, "disagree": 0, "too_close_to_tell": 1}, "mean_difference": 0.116, "mean_absolute_difference_as_percent_of_the_mean_size": 8.7, "mean_absolute_difference_in_changes_between_members_as_percent_of_their_mean_size": 10.4}, "r²SCAN-D4 against ωB97M-V": {"on_each_member's_sign": {"agree": 8, "disagree": 0}, "on_each_pair's_order": {"agree": 27, "disagree": 0, "too_close_to_tell": 1}, "mean_difference": -0.0338, "mean_absolute_difference_as_percent_of_the_mean_size": 4.0, "mean_absolute_difference_in_changes_between_members_as_percent_of_their_mean_size": 7.3}, "B2GP-PLYP-D3(BJ) against ωB97M-V": {"on_each_member's_sign": {"agree": 8, "disagree": 0}, "on_each_pair's_order": {"agree": 26, "disagree": 0, "too_close_to_tell": 2}, "mean_difference": 0.0675, "mean_absolute_difference_as_percent_of_the_mean_size": 5.3, "mean_absolute_difference_in_changes_between_members_as_percent_of_their_mean_size": 8.7}, "CCSD(T) against ωB97M-V": {"on_each_member's_sign": {"agree": 7, "disagree": 0}, "on_each_pair's_order": {"agree": 20, "disagree": 0, "too_close_to_tell": 1}, "mean_difference": 0.0243, "mean_absolute_difference_as_percent_of_the_mean_size": 3.3, "mean_absolute_difference_in_changes_between_members_as_percent_of_their_mean_size": 5.9}}}]}